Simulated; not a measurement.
{"formula": "Zr4InSi", "space_group": "P4/mcc", "property": "optical response and colour of a metal", "method": {"name": "r²SCAN", "program": "dft", "known_error": "In our tests on 21 metals, its reflectance near 633 nm missed the measured one by 4 percentage points in the median, but by 19 to 28 in copper, TiN and AuAl₂, and in an earlier test by 38 in VN."}, "notes": ["The spectrum is that of independent particles, without local fields or spin–orbit coupling. The free electrons' damping isn't calculated, but taken as 0.1 eV. The transitions between bands are smeared by 0.1 eV, and their lifetimes, which would smooth peaks and dips, are left out.", "A reflectance is a flat surface's at normal incidence, and the colour is that of its mirror reflection in daylight. They and ε are means over polarisations. The film is free-standing and has that mean ε, and the sunlight is AM1.5G. The sphere is far smaller than the wavelength, and a value for a range is a mean over photon energy.", "The lowest plasmon is taken as the first energy at which ε₁ rises through zero with an ε₂ under 2, or under 5 if that zero is sharp. The strongest peak of energy loss can lie far higher. Over 8 eV ε₁ often grazes zero, so the plasmon can be many eV wide, and another zero could have counted. Its energy hasn't been tested against measurement."], "values": {"unscreened_plasma_energy_of_free_electrons_eV": 3.12, "least_unscreened_plasma_energy_over_polarisations_eV": 2.87, "polarisation_of_plasmon_and_onset": "along c", "lowest_plasmon_eV": 16.05, "interband_onset_eV": null, "reflectance_percent": {"450 nm": 44, "550 nm": 51, "633 nm": 56, "650 nm": 56}, "permittivity_at_633_nm": {"ε1": -2.3, "ε2": 19}, "interband_ε2": {"0.5 eV": 64, "0.75 eV": 37, "1 eV": 35, "1.25 eV": 28, "1.5 eV": 20, "2 eV": 18, "3 eV": 12, "5 eV": 9.5}, "plasmonic_quality_−ε1/ε2_at_633_nm": 0.12, "colour_CIELAB": {"L*": 77, "a*": 0, "b*": 7, "C*": 7}, "sunlight_absorbed_by_an_opaque_piece_percent": 43, "daylight_through_a_10_nm_film_percent": 28, "width_of_hyperbolic_range_eV": 0.0, "absorption_of_a_small_sphere_in_water_um2_per_um3": {"400 to 700 nm": 18, "700 to 1350 nm": 5.4}, "mean_interband_ε2_from_800_to_2500_nm": 34}, "structure": {"cell": {"a": 6.776, "c": 5.53}, "sites": [["Zr", "8m", 0.1662, 0.36, 0], ["In", "2a", 0, 0, 0.25], ["Si", "2c", 0.5, 0.5, 0.25]], "relaxed_in": "r²SCAN", "starting_structure": "a guess, made by putting other elements into a known structure and scaling its cell"}, "ground_state": {"method": "r²SCAN", "program": "dft", "energy_above_hull_meV_per_atom": 63, "magnetic_order": "none"}, "notes_on_the_results": {"notes": ["The free electrons' plasma energy is 3.12 eV (2.9 across c and 3.6 along c). The plasmon is given for light polarised along c, where the crystal conducts best. That polarisation's ε₁ first rises through zero at 2.81 eV, but with an ε₂ of 9.0 that is too damped to count as a plasmon. The lowest zero that is sharp, or has little loss, is the plasmon at 16.05 eV.", "For light polarised along c, the ε₂ of the transitions between bands is already over 1 at 0.3 eV, the lowest energy that is looked at, so no onset is given. A clear window, in which it stays under 1 just above the plasmon, is looked for only where the plasmon lies under 5 eV.", "The absorption of a small sphere of it in water has no strong, clear peak between 0.5 and 5 eV, but rises to 43 μm² per μm³ by 5 eV. The sphere's plasmon needs ε₁ near −3.5 and a small ε₂.", "From 0.83 eV to 1.89 eV, ε₁ is negative for one polarisation and positive for another, and that is the widest of several such stretches. But to count as hyperbolic it has to be larger in size than ε₂ in both, and no such range is 0.05 eV wide. Within that stretch it comes nearest at 1.64 eV, where ε is 4.8 + 22i across c and −8.2 + 15i along c."]}, "run_times": {"this_property": ["r²SCAN single point with independent-particle optics (12 atoms, 250 k-points, 179 bands, k·p interpolation between the k-points): 1.9 min on 4 vCPUs (AMD EPYC)."]}}